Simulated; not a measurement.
{"formula": "Mg2Pt3In2", "space_group": "R-3m", "property": "electric field gradients and quadrupole couplings", "method": {"name": "r²SCAN", "program": "dft", "known_error": "These runs use's own PAW data, which differ from the ground state's."}, "notes": ["The gradients are for atoms at rest. Vzz is the tensor's principal value of largest size. A coupling is the size of eQVzz/h, for the isotope's tabulated quadrupole moment Q (Stone, IAEA, INDC(NDS)-0833, 2021). A site's number counts its element's sites in the structure's order.", "Spin–orbit coupling is left out, which can move the gradients at and beside Pt and In. In our tests it moved some heavy elements' by next to nothing, and Bi's in Bi₂Se₃ by over half."], "caution": "Some of these results are doubtful; see the notes after them.", "structure": {"cell": {"a": 4.549, "c": 21.608}, "sites": [["Mg", "6c", 0, 0, 0.1301], ["Pt", "3a", 0, 0, 0], ["Pt", "6c", 0, 0, 0.254], ["In", "6c", 0, 0, 0.3859]], "relaxed_in": "r²SCAN", "starting_structure": "a calculated one from the Alexandria database"}, "values": {"sites": {"Mg": {"Vzz_1e21_V_per_m2": -1.75, "asymmetry": 0.0, "isotope": "25Mg", "quadrupole_coupling_size_MHz": 8.41, "highest_NQR_line_MHz": 2.52}, "Pt1": {"Vzz_1e21_V_per_m2": 3.98, "asymmetry": 0.0, "Vzz_axis": "along c (towards a neighbouring Mg)"}, "Pt2": {"Vzz_1e21_V_per_m2": -2.09, "asymmetry": 0.0, "Vzz_axis": "along c (along its bonds to In and Mg)"}, "In": {"Vzz_1e21_V_per_m2": 13.1, "asymmetry": 0.0, "isotope": "115In", "quadrupole_coupling_size_MHz": 244, "highest_NQR_line_MHz": 40.7}}}, "ground_state": {"method": "r²SCAN", "program": "dft", "energy_above_hull_meV_per_atom": 72, "magnetic_order": "none"}, "notes_on_the_results": {"notes": ["At Pt2, a coarser mesh of k-points changes the gradient by 8%.", "By Löwdin's projections in the DFT code, Pt1's d orbitals hold 9.20 electrons, and dxy + dx²−y² − (dxz + dyz)/2 − dz² is −0.06, with z along the axis of Vzz; Pt2's d orbitals hold 9.27 electrons, and dxy + dx²−y² − (dxz + dyz)/2 − dz² is −0.07, with z along the axis of Vzz. These counts move charge from anions to cations, so they compare only between sites with like neighbours, and to about 0.03 electron. A positive imbalance makes Vzz more positive, but uneven p orbitals, which aren't counted, often outweigh it.", "The gradient at Pt1 and Pt2 is what is left of large parts that cancel.", "At Mg and In, a coarser mesh of k-points may change the gradient by up to a quarter, or by 0.04 × 10²¹ V/m² where it is small.", "We haven't compared a gradient at Pt1 and Pt2 with measurement, so the known error doesn't cover it."]}, "run_times": {"this_property": ["r²SCAN single point with electric field gradients (7 atoms, 2,916 k-points): 86 s on 4 vCPUs (Intel Xeon).", "r²SCAN single point with electric field gradients on a coarser k-mesh as a check (7 atoms, 1,372 k-points): 40 s on 4 vCPUs (Intel Xeon).", "r²SCAN single point (7 atoms, 864 k-points): 16 s on 4 vCPUs (AMD EPYC).", "Together these used 9.5 vCPU-minutes."]}}